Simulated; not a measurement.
{"formula": "Nb2RhAl3", "space_group": "P6_3/mmc", "property": "surface energy and work function", "of": {"face": "(1 0 -1 0)", "termination": "Nb2Al, with 2 Al at 0.75 Å beneath it as cut"}, "method": {"name": "r²SCAN on a slab", "program": "dft", "known_error": "In our r²SCAN tests, work functions were 0.2 eV too low on average and up to 0.7 (37 faces of 16 crystals), and five elements' mean surface energies within 21% of measurement; compounds' are untested."}, "notes": ["The surface stress is rough: in our test on one face of a metal, it went from 0.8 to 1.9 N/m with the mesh and the thickness.", "The cut breaks 29.2 Nb–Al (2.94 to 2.95 Å), 9.7 Al–Al (2.56 Å), 9.7 Nb–Nb (3.21 Å) and 9.7 Nb–Rh (3.06 Å) bonds per nm², for the two new faces together.", "The slab is bare and stoichiometric. A learned potential (PET-OMat) chose its cut and starting positions, from which r²SCAN relaxed it. A reconstruction may have been missed, and no other thickness was tried."], "values": {"surface_energy_J_per_m2": 1.98, "work_function_eV": 3.93, "tensile_surface_stress_averaged_over_directions_N_per_m": 0.4, "outer_atoms_move_out_from_slab_middle_A": {"Nb": -0.35, "Al": 0.05}}, "structure": {"cell": {"a": 5.203, "c": 7.885}, "sites": [["Nb", "4f", "1/3", "2/3", 0.0724], ["Rh", "2a", 0, 0, 0], ["Al", "6h", 0.8307, 0.6614, 0.25]], "relaxed_in": "r²SCAN", "starting_structure": "a calculated one from the Open Quantum Materials Database", "slab": {"atoms": 36, "thickness_A": 13.5, "surface_cell": {"a": 5.2, "b": 7.88, "gamma": 90.0}}}, "ground_state": {"method": "r²SCAN", "program": "dft", "energy_above_hull_meV_per_atom": 0, "magnetic_order": "none"}, "run_times": {"this_property": ["The learned potential PET-OMat, first guess at the structure, which DFT may not use (12 atoms): 11 s on 4 vCPUs (AMD EPYC).", "The learned potential PET-OMat, screening and relaxations of candidate slabs, 3 runs (at most 112 atoms): from 61 s (1 face) to 4.2 min (12 faces) on 16 vCPUs (AMD EPYC), summing to 6.4 min.", "r²SCAN relaxation in a fixed cell, 6 runs (cell with vacuum): from 12 s (24 atoms, 49 k-points, 6 steps) to 1.9 min (36 atoms, 28 k-points, 7 steps) on 16 vCPUs, summing to 6.6 min.", "r²SCAN single point, 9 runs: from 12 s (24 atoms, 121 k-points, cell with vacuum) to 4.5 min (72 atoms, 36 k-points, cell with vacuum) on 16 vCPUs, summing to 11 min.", "r²SCAN single point, 2 runs (12 atoms): 28 s (1,089 k-points) and 2.7 min (1,122 k-points) on 4 vCPUs (Intel Xeon).", "Together these used 6.5 vCPU-hours.", "These runs were for 6 cuts of its faces together."]}}